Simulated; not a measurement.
{"formula": "NaCl", "space_group": "Fm-3m", "property": "the elastic constants, and the bulk, shear and Young's moduli", "method": {"name": "small strains, starting from the crystal as relaxed in PBE+D3", "program": "our DFT code", "run_in": "PBE+D3", "as_run": ["Our DFT code strained the relaxed crystal, in PBE+D3."], "in_general": "The cell is strained slightly along each independent direction, its atoms are relaxed, and the elastic constants are read from the stresses, in the ground state's own method and magnetic order. The moduli are Hill's means for a dense polycrystal at 0 K. They say how a perfect crystal gives at first, and nothing of when it yields or breaks. Our DFT code, VASP or ABINIT gives the forces and stresses, and our own scripts fit the constants to them. Outside our DFT code they also relax the atoms, and they correct VASP's stress for its cutoff."}, "notes": ["Our DFT code strained the relaxed crystal, in PBE+D3."], "structure": {"cell": {"a": 5.578}, "sites": [["Na", "4a", 0, 0, 0], ["Cl", "4b", 0.5, 0.5, 0.5]], "relaxed_in": "PBE+D3", "starting_structure": "a measured one from the Crystallography Open Database"}, "values": {"bulk_modulus_in_GPa": 28, "shear_modulus_in_GPa": 17, "Young's_modulus_in_GPa": 42}, "notes_on_the_results": {"notes": ["Elastic constants in GPa (atoms relaxed under strains of about 1%): C₁₁ = 61.6, C₁₂ = 11.0, C₄₄ = 12.5.", "A polycrystal, by Hill's mean: bulk modulus 27.8 GPa, shear modulus 16.7 GPa, Young's modulus 41.7 GPa, Poisson's ratio 0.25."]}, "run_times": {"this_calculation": ["Our DFT code, PBE+D3 relaxation in a fixed cell for the elastic constants, 2 runs (2 atoms, 432 k-points, 1 step): 1 s each on 4 vCPUs (Intel Xeon)."]}}